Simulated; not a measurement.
{"formula": "Sr2Ni(SeO3)2Cl2", "space_group": "P2_1/c", "property": "magnetic ground state among collinear orders", "method": {"name": "r²SCAN+U (U = 2.4 eV on Ni)", "program": "dft", "known_error": "On oxides and halides with a U in our tests, it told rightly whether a magnet has a net moment or is an antiferromagnet in 158 of 184, missed measured ordered moments by 0.3 μB on average, and gave an order to 10 of 11 that really have none. Its competing phases and elements may have used one too. Put on one zero, their energies agreed within 0.13 meV per atom in nine of ten, but about one magnetic run in fifty ended in another state."}, "notes": ["The moments are spins alone, and a site's is that within a sphere whose radius is about 0.4 of its atom's shortest bond.", "A label such as O2 counts that element's sites, in the structure's order.", "In our tests on oxides of divalent Mn or Ni, the gap in r²SCAN with a U was mostly too narrow, by up to 1.8 eV."], "caution": "Some of these results are doubtful; see the notes after them.", "structure": {"cell": {"a": 5.351, "b": 6.466, "c": 13.082, "beta": 111.37}, "sites": [["Sr", "4e", 0.2832, 0.2013, 0.7667], ["Ni", "2a", 0, 0, 0], ["Se", "4e", 0.4212, 0.74, 0.927], ["Cl", "4e", 0.0622, 0.6773, 0.1041], ["O", "4e", 0.1244, 0.6249, 0.3797], ["O", "4e", 0.3835, 0.0778, 0.1056], ["O", "4e", 0.3812, 0.5722, 0.8246]], "relaxed_in": "r²SCAN+U (U = 2.4 eV on Ni)", "starting_structure": "a calculated one from the Materials Project"}, "values": {"magnetic_order": "antiferromagnetic", "kind_of_order_is_decided_in_this_method": true, "net_moment_μB_per_formula_unit": 0.0, "site_moments_μB": {"Ni": [1.7, -1.7], "Cl": [0.03, -0.03], "O2": [0.03, -0.03]}, "list_of_orders": [{"order": "the ground state's order (spins opposed in all of the Ni–Ni pairs at 5.35 Å, none at 6.47 Å and all at 7.30 Å)", "energy_meV_per_magnetic_atom": -2.6}, {"order": "spins opposed in all of the Ni–Ni pairs at 5.35 Å, none at 6.47 Å and half at 7.30 Å", "energy_meV_per_magnetic_atom": -2.5}, {"order": "spins opposed in all of the Ni–Ni pairs at 5.35 Å, all at 6.47 Å and half at 7.30 Å", "energy_meV_per_magnetic_atom": -2.4}, {"order": "spins opposed in all of the Ni–Ni pairs at 5.35 Å, none at 6.47 Å and none at 7.30 Å", "energy_meV_per_magnetic_atom": -2.4}, {"order": "parallel spins", "energy_meV_per_magnetic_atom": 0}]}, "ground_state": {"method": "r²SCAN+U", "program": "dft", "energy_above_hull_meV_per_atom": 0}, "notes_on_the_results": {"notes": ["By their coarse meshes of k-points, the list's energies can be several meV off.", "Spins are opposed in all of the Ni–Ni pairs at 5.35 Å and in none at 6.47 Å. The spins form alternating (1 0 −2) layers, 4.8 Å apart.", "This is the lowest state found from nine collinear starts. The list's distances and energies, per Ni, are from rougher runs with fewer k-points, on the structure relaxed from parallel spins. With the full k-points, and relaxed only where that promised a gain, this state lies 2.6 meV per Ni below parallel spins. Relaxing this order promised next to no gain, so its structure is the one to which the parallel start relaxed. The list leaves out further states, from −0.2 up."]}}